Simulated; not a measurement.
{"formula": "Yb(IO3)3", "space_group": "P2_1/c", "property": "effective masses", "method": {"name": "r²SCAN without spin–orbit coupling or phonons, as the bare bands' conductivity masses, averaged over each edge's carriers at 300 K", "program": "The DFT code and BoltzTraP2 26.3.1"}, "notes": ["A carrier's mass is the harmonic mean over directions.", "The distance to the next band is the least at one k-point, among the states within 0.1 eV of the edge.", "Spin–orbit coupling on its heavy atoms can change the masses markedly.", "The moments are held in their order, which a real crystal may have lost at 300 K. Another order, even of nearly the same energy, can halve or double a heavy mass.", "Values are capped at 50 mₑ. A heavier mass is only rough, and the interpolation's noise can make it far too light.", "Coordinates of k are in the reciprocal axes of the conventional cell.", "The remaining notes are on the crystal's structure and ground state.", "r²SCAN binds trivalent Yb too weakly, by about 0.6 eV for each Yb atom beyond its usual error, and divalent YbCl₂ by 0.4, in our tests against measurement. It also puts Yb's filled 4f levels too high, which narrows the gap of a compound of divalent Yb or closes it.", "Beside the open 4f shell of trivalent Ce, Eu or Yb, the gap in r²SCAN usually opens at the 4f levels, and was 4 to 8 times too narrow in our tests on five oxides.", "With spin–orbit coupling a gap in r²SCAN is usually too narrow, so it needn't be nearer the real one than the gap without.", "r²SCAN can choose the wrong magnetic order, or give one to a crystal that really has none."], "caution": "Some of these results are doubtful; see the notes after them.", "structure": {"cell": {"a": 8.692, "b": 6.16, "c": 16.409, "beta": 114.77}, "sites": [["Yb", "4e", 0.1509, 0.2337, 0.1103], ["I", "4e", 0.0729, 0.2088, 0.3573], ["I", "4e", 0.3487, 0.6534, 0.5175], ["I", "4e", 0.414, 0.5862, 0.801], ["O", "4e", 0.0671, 0.0247, 0.6866], ["O", "4e", 0.1206, 0.1587, 0.4731], ["O", "4e", 0.0928, 0.5836, 0.6705], ["O", "4e", 0.1204, 0.6724, 0.4753], ["O", "4e", 0.3396, 0.5743, 0.8888], ["O", "4e", 0.3465, 0.1857, 0.258], ["O", "4e", 0.346, 0.0498, 0.9354], ["O", "4e", 0.3643, 0.0123, 0.6359], ["O", "4e", 0.3683, 0.0255, 0.1102]], "relaxed_in": "r²SCAN", "starting_structure": "a calculated one from the Materials Project"}, "values": {"electron_mass_mₑ": "over 50", "electron_masses_by_direction_mₑ": {"along b": "over 50", "along a": "over 50", "normal to the ab plane": "over 50"}, "electron_mass_within_layers_mₑ": "over 50", "electron_density_of_states_mass_mₑ": 26, "effective_density_of_conduction_states_at_300_K_per_cm3": 3.4e+21, "conduction_bottom_at": "zone-boundary point k = (0, 0, 0.5)", "distance_to_the_next_conduction_band_of_its_spin_eV": 0.0, "hole_mass_mₑ": 11, "hole_masses_by_direction_mₑ": {"at 17° from [10−1]": 7.5, "along b": 12, "at 19° from [101]": 17}, "hole_mass_within_layers_mₑ": 14, "hole_density_of_states_mass_mₑ": 6.0, "effective_density_of_valence_states_at_300_K_per_cm3": 3.7e+20, "valence_top_at": "Γ", "distance_to_the_next_valence_band_of_its_spin_eV": 0.0}, "ground_state": {"method": "r²SCAN", "program": "dft", "energy_above_hull_meV_per_atom": 0, "magnetic_order": "antiferromagnetic", "kind_of_order_is_decided_in_this_method": false}, "notes_on_the_results": {"notes": ["The conduction band comes within 0.02 eV of its bottom at Γ too.", "Electrons, whose edge lies at the zone-boundary point k = (0, 0, 0.5): 310 mₑ along b, 370 along a and 31000 normal to the ab plane, with a harmonic mean of 500. Within the layers the mass runs from 310 mₑ along b to 1100 at 28° from [101], with a harmonic mean of 480. Their band comes within 0.02 eV of that edge at Γ, where the gap counts as direct. Their density-of-states mass, with all bands and valleys, is 26.2 mₑ. Two bands of one spin meet at the edge, to within 5 meV.", "The gap of these bands, 0.90 eV, is well under HSE06's, 4.36, so their edges may be other states than the real ones, or have other shapes.", "The remaining notes are on the crystal's structure and ground state.", "The magnetic order is undecided, since the lowest states are too close to rank with confidence.", "The gap depends on the order: in r²SCAN and on the same k-points, another state, with a net moment of 0.5 μB per formula unit, has a gap that is 0.05 eV narrower.", "The ground state's band edges weren't searched for again with spin–orbit coupling, so its gap with that may be too wide."], "on_the_method": {"known_error": "We have no test on magnets or on bands as narrow as its electrons' and holes', whose masses depend strongly on the functional, and whose real carriers often hop as small polarons."}}, "run_times": {"this_property": ["r²SCAN single point with band energies, 6 runs (52 atoms, 48 k-points, spin-polarised): from 2.8 min (bands at 28 k-points) to 8.2 min (bands at 160 k-points) on 16 vCPUs, summing to 30 min.", "BoltzTraP2, band interpolation and Boltzmann transport (52 atoms, 34 bands, 98 irreducible k-points): 4 s on 4 vCPUs (AMD EPYC).", "Together these used 8.1 vCPU-hours."]}}